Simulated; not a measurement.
{"formula": "Y2ZnGa3", "space_group": "Fmmm", "property": "orbital make-up of the electronic states", "method": {"name": "r²SCAN, with Löwdin's projections of the states", "program": "our DFT code", "known_error": "In our tests on 61 crystals, our DFT code and VASP agreed within 0.05 eV on a centre and 1 point on a share nine times in ten, but another choice of orbitals often changes a share by 10 to 60% of itself, and typically moves a centre by 0.1 eV, or by 0.3 for an early metal's d and 0.7 for a metal's p."}, "notes": ["Our DFT code projects the states on free atoms' orbitals, made orthogonal by Löwdin's method, and our own script averages over energy, so counts and shares are approximate.", "A shell's centre is the mean energy of the middle 80% of its filled states, over all its element's atoms, and its marks are the means around their 10% and 90% points. Its count includes its share of the bonds, so a formally empty shell has one too.", "In our tests against measurement (in arXiv:1505.05245 and arXiv:2007.11150), r²SCAN put the d states of Zn and Cd 1.6 to 3.2 eV too high.", "Energies are from the Fermi level, and states are counted down to −17 eV. A shell may have gaps between its marks, so its centre is a mean and needn't be a level. Weight in a distant band can pull a mark far out, and the centre too.", "Densities of states are of both spins, and are converged to about 5%, except beside narrow peaks and in dips. Those at the Fermi level are averaged over about 0.1 eV, so beside a steep edge they take in its tail.", "The rest of the states lies in shells that aren't named, such as most elements' outer s, or in no orbital, as between the atoms. Most metals' empty p shells aren't projected on, so their neighbours' counts and shares take in part of that weight.", "The d shell of Y is wide enough to take in part of the neighbours' states, so its weight in the filled states and at the Fermi level can be too high."], "structure": {"cell": {"a": 7.553, "b": 8.608, "c": 14.914}, "sites": [["Y", "8f", 0.25, 0.25, 0.25], ["Y", "8g", 0.2508, 0, 0], ["Zn", "8i", 0, 0, 0.1668], ["Ga", "8i", 0, 0, 0.3323], ["Ga", "16m", 0, 0.2487, 0.0838]], "relaxed_in": "r²SCAN", "starting_structure": "a guess, made by putting other elements into a known structure and scaling its cell"}, "values": {"filled_shells": {"Y 4d": {"electrons_per_atom": 2.2, "centre_eV": -2.14, "lower_mark_eV": -6.8, "upper_mark_eV": -0.2}, "Zn 3d": {"electrons_per_atom": 9.9, "centre_eV": -7.6, "lower_mark_eV": -7.9, "upper_mark_eV": -7.3}, "Ga 4s": {"electrons_per_atom": 1.1, "centre_eV": -7.01, "lower_mark_eV": -9.1, "upper_mark_eV": -3.3}, "Ga 4p": {"electrons_per_atom": 2.5, "centre_eV": -2.73, "lower_mark_eV": -6.9, "upper_mark_eV": -0.7}}, "states_at_the_fermi_level_per_eV_per_atom": 0.49, "mean_states_per_eV_per_atom_in_ranges_from_the_fermi_level": {"−1.5 to 0 eV": 0.51, "−0.3 to 0 eV": 0.51, "0 to 0.3 eV": 0.45, "0 to 1.5 eV": 0.35}, "shares_at_the_fermi_level_percent": {"Y 4d": 64, "Ga 4p": 27, "Ga 4s": 1, "Zn 3d": 1, "the rest": 8}, "states_at_the_fermi_level_per_eV_per_atom_of_its_element": {"Y 4d": 0.93, "Zn 3d": 0.017, "Ga 4s": 0.011, "Ga 4p": 0.26}}, "ground_state": {"method": "r²SCAN", "program": "our DFT code", "energy_above_hull_meV_per_atom": 25, "magnetic_order": "none"}, "notes_on_the_results": {"notes": ["Within 1.5 eV of the Fermi level the density of states, per eV and atom and averaged over about 0.1 eV, is highest (0.65) at −1.25 eV. It stays above half of that from −2.78 to +1.08 eV, which reaches beyond those 1.5 eV. Within 1.5 eV of the Fermi level it is lowest (0.14) at +1.40 eV."]}, "run_times": {"this_property": ["Our DFT code, r²SCAN single point with density of states (12 atoms, 7×7×7 k-mesh, 13×13×13 k-mesh for the density of states): 86 s on 16 vCPUs (Intel Xeon)."]}}